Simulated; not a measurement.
{"series": "A vacancy of N, in a stack of amorphous Ta₂O₅ between TiN(001) electrodes with 5.2 more O per nm², by its depth", "what_changes": "its depth", "about": "These values are gathered from the members' own records, and the series may have further members that aren't given here. A pair of members is compared in the methods that have both. The methods disagree on it if two put it in opposite orders, each by more than any stated margin, and it's otherwise too close to tell if one is within that margin. Signs are counted likewise. A percentage is null where the mean size is within the margin. Agreement between methods doesn't show that they're right.", "quantities": [{"quantity": "the formation energy at the electrode's Fermi level, with atoms from their elements, in eV", "methods_and_checks": ["Plane-wave PAW DFT, with waves that fade out about a cutoff of 510 eV and end at 561, a shifted 2×2×1 k-mesh and 0.2 eV of Gaussian smearing, extrapolated to none. The meta-GGA r²SCAN relaxed all the atoms, and so did the screened hybrid HSE06 for a defect that was put over 3.5 Å into the oxide. The other values, with the meta-GGA LAK's and the GGA PBEsol's, are single points on r²SCAN's structures. Each functional's last run had a search for lower electronic states, and a free spin unless a note says otherwise. A hybrid gives the oxide the widest gap of these, and is the least suited to the metal. Against 10 measured barriers for electrons, in stacks with stoichiometric interfaces, HSE06 was 1.34 eV off on average (42% of their size), mostly too low. That failed our check, as it did no better between like cases than predicting no change. Against 8 measured barriers for electrons, in stacks with oxidised interfaces, HSE06 was 0.80 eV off on average (25% of their size), mostly too low. That failed our check, as it did no better between like cases than predicting no change. A defect's shift of the barrier had the measured sign in 9 of 9 cases in HSE06, as a median over sites, though 7 of those medians were under 0.1 eV. No formation energy or size of a shift was checked. The members also differ in their sites' own bonding. The cell is neutral, so any charge on the defect comes from the electrodes, whose Fermi level sets it. Every value is for this cell's 8.6 × 10¹³ defects per cm², with no correction to a lone defect. Inside the oxide that density favours smaller charges, lowers a positive defect's levels and raises a negative one's. No value has vibrations or temperature."], "members": [{"member": "4.3 Å inside the electrode from interface 1, where N60 had six Ti", "HSE06": 2.8, "LAK": 2.97, "r²SCAN": 3.12, "PBEsol": 2.88}, {"member": "in the electrode's outer plane at interface 1, where N111 had five Ti", "note": "The barrier's shift is this form's, and not the defect's in general. In r²SCAN another form is 0.04 eV higher, and at this cell's density shifts it by −0.42 eV instead of +0.04.", "HSE06": 2.18, "LAK": 2.56, "r²SCAN": 2.55, "PBEsol": 2.2}], "agreement": {"margin": 0.05, "all methods": {"on_each_member's_sign": {"agree": 2, "disagree": 0}, "on_each_pair's_order": {"agree": 1, "disagree": 0}}, "LAK against HSE06": {"on_each_member's_sign": {"agree": 2, "disagree": 0}, "on_each_pair's_order": {"agree": 1, "disagree": 0}, "mean_difference": 0.275, "mean_absolute_difference_as_percent_of_the_mean_size": 11.0, "mean_absolute_difference_in_changes_between_members_as_percent_of_their_mean_size": 33.9}, "r²SCAN against HSE06": {"on_each_member's_sign": {"agree": 2, "disagree": 0}, "on_each_pair's_order": {"agree": 1, "disagree": 0}, "mean_difference": 0.345, "mean_absolute_difference_as_percent_of_the_mean_size": 13.9, "mean_absolute_difference_in_changes_between_members_as_percent_of_their_mean_size": 8.1}, "PBEsol against HSE06": {"on_each_member's_sign": {"agree": 2, "disagree": 0}, "on_each_pair's_order": {"agree": 1, "disagree": 0}, "mean_difference": 0.05, "mean_absolute_difference_as_percent_of_the_mean_size": 2.0, "mean_absolute_difference_in_changes_between_members_as_percent_of_their_mean_size": 9.7}}}, {"quantity": "the shift of the electron barrier at the nearer interface, in eV", "methods_and_checks": ["Plane-wave PAW DFT, with waves that fade out about a cutoff of 510 eV and end at 561, a shifted 2×2×1 k-mesh and 0.2 eV of Gaussian smearing, extrapolated to none. The meta-GGA r²SCAN relaxed all the atoms, and so did the screened hybrid HSE06 for a defect that was put over 3.5 Å into the oxide. The other values, with the meta-GGA LAK's and the GGA PBEsol's, are single points on r²SCAN's structures. Each functional's last run had a search for lower electronic states, and a free spin unless a note says otherwise. A hybrid gives the oxide the widest gap of these, and is the least suited to the metal. Against 10 measured barriers for electrons, in stacks with stoichiometric interfaces, HSE06 was 1.34 eV off on average (42% of their size), mostly too low. That failed our check, as it did no better between like cases than predicting no change. Against 8 measured barriers for electrons, in stacks with oxidised interfaces, HSE06 was 0.80 eV off on average (25% of their size), mostly too low. That failed our check, as it did no better between like cases than predicting no change. A defect's shift of the barrier had the measured sign in 9 of 9 cases in HSE06, as a median over sites, though 7 of those medians were under 0.1 eV. No formation energy or size of a shift was checked. The members also differ in their sites' own bonding. The cell is neutral, so any charge on the defect comes from the electrodes, whose Fermi level sets it. Every value is for this cell's 8.6 × 10¹³ defects per cm², with no correction to a lone defect. Inside the oxide that density favours smaller charges, lowers a positive defect's levels and raises a negative one's. No value has vibrations or temperature."], "members": [{"member": "4.3 Å inside the electrode from interface 1, where N60 had six Ti", "HSE06": 0.06, "LAK": 0.05, "r²SCAN": 0.04, "PBEsol": 0.04}, {"member": "in the electrode's outer plane at interface 1, where N111 had five Ti", "note": "The barrier's shift is this form's, and not the defect's in general. In r²SCAN another form is 0.04 eV higher, and at this cell's density shifts it by −0.42 eV instead of +0.04.", "HSE06": 0.07, "LAK": 0.05, "r²SCAN": 0.04, "PBEsol": 0.03}], "agreement": {"margin": 0.02, "all methods": {"on_each_member's_sign": {"agree": 2, "disagree": 0}, "on_each_pair's_order": {"agree": 0, "disagree": 0, "too_close_to_tell": 1}}, "LAK against HSE06": {"on_each_member's_sign": {"agree": 2, "disagree": 0}, "on_each_pair's_order": {"agree": 0, "disagree": 0, "too_close_to_tell": 1}, "mean_difference": -0.015, "mean_absolute_difference_as_percent_of_the_mean_size": 23.1, "mean_absolute_difference_in_changes_between_members_as_percent_of_their_mean_size": null}, "r²SCAN against HSE06": {"on_each_member's_sign": {"agree": 2, "disagree": 0}, "on_each_pair's_order": {"agree": 0, "disagree": 0, "too_close_to_tell": 1}, "mean_difference": -0.025, "mean_absolute_difference_as_percent_of_the_mean_size": 38.5, "mean_absolute_difference_in_changes_between_members_as_percent_of_their_mean_size": null}, "PBEsol against HSE06": {"on_each_member's_sign": {"agree": 2, "disagree": 0}, "on_each_pair's_order": {"agree": 0, "disagree": 0, "too_close_to_tell": 1}, "mean_difference": -0.03, "mean_absolute_difference_as_percent_of_the_mean_size": 46.2, "mean_absolute_difference_in_changes_between_members_as_percent_of_their_mean_size": null}}}]}